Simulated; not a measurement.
{"material": "amorphous Ta₃₂Zr₃₁Hf₂₅Si₁₂ oxide", "family": "amorphous high-κ oxides", "design": {"base": "Ta", "second": "Hf", "second_percent": 25, "third": "Zr", "third_percent": 31, "fourth": "Si", "fourth_percent": 12, "nitrogen": 0}, "nominal_atomic_percent": {"Hf": 7.91, "O": 68.35, "Si": 3.8, "Ta": 10.13, "Zr": 9.81}, "method": "One cell of this glass, which learned potentials quenched from the melt and DFT then relaxed. One cell's values scatter about the glass's. Springs kept the hot anions from pairing. So fast a quench leaves more disorder than a real glass has, and the composition may really crystallise or unmix. VASP then calculated the cells in r²SCAN+rVV10 at one k-point, without spin. A learned potential proposes how the ions follow a strain or a field, and directions in which it slides are pinned. That can leave one cell's modulus a fifth too high. The moduli are Voigt's averages, an upper bound. Neighbours are counted within 1.32 times the cation's usual distance to its three nearest anions, and their means are over the cations. The mean bond length averages each kind of bond's median. The formation energy is from the elements' crystals and molecules, with no correction. The electrons' responses are plain r²SCAN's. The spectrum is of independent electrons on a finer mesh, with the empty bands raised by HSE06's shift. Tauc's line is fitted where α is 30,000 to 200,000 per cm, and no gap is given where it ends well below the cells' lowest transitions. The index is at 633 nm, from ε∞ in a finite field, with that spectrum's dispersion.", "check_against_measurements": {"summary": "Against measurements on dense films and bulk glasses of oxides and oxynitrides, this method's mean error, and its root-mean-square error in a change, were: density 1% low and 5% (45 cases); Young's modulus 18% low and 21% (29 cases); index 1% high and 3% (34 cases); dielectric constant κ 3% low and 37% (76 cases); Tauc gap 13% low and 23% (31 cases, and 1 with no value). Over amorphous materials of all sorts, they were 1% high and 2% for 50 bond lengths, and 1% high and 13% for 53 coordination numbers. No formation energy or thermal conductivity was compared.", "properties": {"density": {"bar": "met", "least_change_taken_as_resolved": "12%"}, "Young's modulus": {"bar": "missed, with an error in a change of 21% (23% among films), against a bar of 11% and 64% for predicting no change", "least_change_taken_as_resolved": "26%"}, "refractive index": {"bar": "missed, with an error in a change of 4.1% among films, against a bar of 3.5% and 19% for predicting no change", "least_change_taken_as_resolved": "7%"}, "dielectric constant κ": {"bar": "missed, with an error in a change of 37% (45% among films), against a bar of 15% and 90% for predicting no change", "least_change_taken_as_resolved": "57%"}, "Tauc gap": {"bar": "missed, with an error in a change of 23%, against a bar of 9% and 39% for predicting no change", "least_change_taken_as_resolved": "26%"}, "mean bond length": {"bar": "missed, with an error in a change of 2.7% among films, against a bar of 2% and 22% for predicting no change", "least_change_taken_as_resolved": "4%"}, "mean coordination number": {"bar": "missed, with an error in a change of 13% (15% among films), against a bar of 10% and 69% for predicting no change", "least_change_taken_as_resolved": "17%"}}}, "known_limit": "In the comparison with measurements, five of nine films with much La or Zr had a calculated κ of 1.6 to 1.8 times the measured one, though two of LaLuO₃ had a third too little. So a rise in κ that comes from adding either may not be real.", "atoms_in_the_cell": {"Hf": 8, "O": 69, "Si": 4, "Ta": 10, "Zr": 10}, "density_g_per_cm3": 6.91, "youngs_modulus_gpa": 101.709, "mean_coordination": 5.906, "mean_bond_length_angstrom": 2.031, "formation_energy_ev_per_atom": -3.355, "static_dielectric_constant": 17.032, "refractive_index": 2.06, "tauc_gap_ev": 4.869, "bulk_modulus_gpa": 61.658, "shear_modulus_gpa": 41.511, "electronic_dielectric_constant": 4.102, "hse06_gap_between_levels_at_gamma_ev": 4.802, "failures": [], "structure_from_the_learned_potential": {"cubic_cell_side_angstrom": 10.946, "positions_angstrom": {"Hf": [[5.209, 10.648, 6.292], [6.851, 7.707, 6.631], [1.59, 2.597, 8.497], [10.353, 5.101, 3.401], [8.356, 0.427, 1.483], [0.018, 7.128, 0.586], [9.309, 2.711, 6.392], [0.412, 8.369, 5.478]], "O": [[1.84, 2.057, 3.919], [7.608, 3.452, 7.123], [3.027, 6.33, 6.32], [0.984, 5.723, 2.006], [0.901, 4.862, 4.884], [5.642, 5.021, 3.109], [4.604, 1.62, 2.97], [8.834, 9.244, 1.911], [6.455, 3.62, 4.953], [2.895, 8.733, 8.688], [9.605, 6.364, 1.915], [5.302, 10.468, 8.409], [8.102, 5.612, 3.879], [0.454, 8.348, 9.691], [8.76, 4.163, 9.696], [2.878, 2.344, 10.01], [0.947, 10.031, 6.604], [10.634, 0.559, 1.764], [0.38, 1.154, 9.499], [3.425, 6.588, 2.902], [3.027, 3.882, 1.69], [9.749, 9.46, 4.712], [2.361, 10.515, 10.331], [5.383, 8.6, 10.585], [2.226, 2.711, 6.537], [5.673, 1.618, 6.604], [4.984, 8.714, 3.581], [2.047, 1.247, 1.244], [10.374, 6.976, 4.29], [0.653, 8.689, 1.63], [9.12, 7.548, 10.582], [3.648, 4.049, 4.679], [9.207, 2.068, 0.35], [7.672, 8.669, 8.964], [10.885, 1.531, 5.685], [6.351, 10.865, 4.525], [3.163, 10.022, 2.147], [8.72, 0.774, 3.612], [9.858, 9.824, 8.305], [0.473, 7.527, 7.293], [5.883, 3.833, 9.89], [8.32, 10.505, 10.58], [1.956, 6.593, 10.81], [7.51, 1.618, 9.137], [9.564, 3.414, 4.539], [7.042, 7.329, 1.747], [7.467, 4.469, 0.946], [10.863, 3.262, 2.298], [2.153, 8.315, 4.665], [2.306, 0.702, 7.857], [10.611, 6.016, 9.196], [3.779, 6.092, 9.002], [0.961, 10.698, 3.905], [4.971, 4.059, 7.148], [1.841, 4.711, 7.958], [7.202, 9.825, 6.758], [4.97, 8.558, 6.346], [3.645, 0.012, 5.154], [0.463, 3.776, 10.128], [4.51, 0.369, 0.01], [6.908, 1.808, 1.027], [5.983, 6.285, 5.353], [8.822, 7.299, 7.08], [7.519, 8.469, 4.748], [6.596, 10.213, 1.608], [4.664, 5.796, 0.521], [6.485, 6.364, 8.166], [10.488, 3.511, 7.816], [8.579, 0.795, 6.516]], "Si": [[6.646, 5.131, 4.415], [6.163, 3.119, 6.475], [10.225, 4.43, 9.183], [3.029, 0.999, 10.883]], "Ta": [[8.167, 10.438, 5.071], [1.364, 10.333, 2.15], [7.474, 2.883, 10.551], [2.817, 5.763, 1.426], [3.347, 2.88, 3.258], [2.319, 4.623, 6.018], [4.235, 9.72, 9.71], [6.24, 5.669, 1.489], [5.265, 5.122, 8.675], [9.603, 7.895, 8.677]], "Zr": [[7.983, 10.74, 8.506], [8.739, 7.777, 3.26], [7.452, 8.744, 0.204], [10.615, 1.74, 3.683], [3.955, 7.555, 4.763], [1.887, 6.806, 8.66], [1.891, 0.709, 5.793], [0.191, 2.227, 0.484], [1.01, 10.209, 8.672], [5.069, 10.487, 2.815]]}}, "structure_relaxed_by_dft": {"cubic_cell_side_angstrom": 10.884, "positions_angstrom": {"Hf": [[5.167, 10.593, 6.306], [6.763, 7.61, 6.66], [1.589, 2.617, 8.448], [10.255, 5.057, 3.469], [8.352, 0.428, 1.478], [0.007, 7.109, 0.562], [9.191, 2.683, 6.432], [0.529, 8.416, 5.285]], "O": [[1.765, 1.886, 3.899], [7.539, 3.463, 7.197], [2.955, 6.321, 6.164], [1.141, 5.84, 2.123], [0.809, 4.754, 4.946], [5.715, 4.828, 3.088], [4.585, 1.676, 2.946], [8.846, 9.149, 1.899], [6.38, 3.556, 5.056], [2.819, 8.806, 8.664], [9.595, 6.269, 1.902], [5.332, 10.354, 8.419], [8.123, 5.54, 3.96], [0.43, 8.3, 9.594], [8.7, 4.195, 9.735], [2.848, 2.393, 9.984], [1.027, 9.94, 6.602], [10.676, 0.584, 1.812], [0.369, 1.199, 9.503], [3.954, 6.536, 2.432], [3.0, 3.864, 1.502], [9.677, 9.383, 4.697], [2.311, 10.519, 10.4], [5.311, 8.508, 10.588], [2.272, 2.677, 6.493], [5.581, 1.62, 6.728], [5.018, 8.702, 3.542], [2.165, 1.365, 1.365], [10.357, 6.969, 4.251], [0.72, 8.665, 1.55], [9.08, 7.5, 10.505], [3.478, 4.026, 4.435], [9.188, 2.113, 0.476], [7.603, 8.582, 8.901], [10.799, 1.511, 5.707], [6.29, 10.856, 4.547], [3.216, 10.008, 2.122], [8.671, 0.732, 3.589], [9.78, 9.777, 8.216], [0.432, 7.534, 7.119], [5.772, 3.542, 9.723], [8.316, 10.411, 10.531], [1.874, 6.49, 10.62], [7.641, 1.626, 9.129], [9.429, 3.354, 4.553], [6.974, 7.282, 1.768], [7.136, 4.604, 0.819], [0.001, 3.318, 2.366], [2.222, 8.1, 4.356], [2.307, 0.722, 7.869], [10.524, 6.002, 9.038], [3.721, 6.287, 8.69], [0.983, 10.4, 3.986], [4.862, 4.128, 7.22], [1.84, 4.687, 7.892], [7.134, 9.724, 6.733], [4.901, 8.482, 6.268], [3.63, 10.882, 5.125], [0.468, 3.839, 10.127], [4.528, 0.419, 10.877], [6.891, 1.807, 1.078], [5.958, 6.211, 5.313], [8.717, 7.161, 7.02], [7.438, 8.41, 4.733], [6.608, 10.149, 1.608], [4.626, 5.591, 0.078], [6.44, 6.268, 8.237], [10.416, 3.454, 7.833], [8.475, 0.782, 6.502]], "Si": [[6.642, 5.015, 4.415], [6.052, 3.143, 6.608], [10.149, 4.423, 9.16], [3.049, 1.065, 10.872]], "Ta": [[8.093, 10.342, 5.063], [1.405, 10.266, 2.188], [7.383, 2.92, 10.521], [2.783, 5.718, 1.251], [3.178, 2.779, 3.064], [2.331, 4.578, 5.95], [4.198, 9.677, 9.717], [5.923, 5.758, 1.494], [5.141, 5.159, 8.852], [9.517, 7.847, 8.571]], "Zr": [[7.908, 10.685, 8.474], [8.685, 7.706, 3.267], [7.416, 8.666, 0.218], [10.508, 1.76, 3.727], [4.042, 7.446, 4.638], [1.802, 6.811, 8.474], [1.895, 0.7, 5.787], [0.222, 2.269, 0.516], [0.995, 10.181, 8.673], [5.088, 10.489, 2.813]]}}, "run_times": ["melt and quench on the learned potential PET-MAD-S 1.6 (with VASP's single points, to correct its pressure), 6 runs (98 to 101 atoms): 6,723 to 8,337 s each on 4 vCPUs (AMD EPYC).", "r²SCAN+rVV10 relaxation in VASP, 6 runs (98 to 101 atoms): 375 to 1,309 s each on 16 vCPUs (AMD EPYC, Intel Xeon).", "r²SCAN response to a field in VASP, 4 runs (98 to 101 atoms): 1,952 to 2,870 s each on 16 vCPUs (AMD EPYC).", "r²SCAN+rVV10 force constants in VASP, 4 runs (98 to 101 atoms): 676 to 858 s each on 16 vCPUs (AMD EPYC, Intel Xeon).", "r²SCAN+rVV10 elastic constants in VASP, 6 runs (98 to 101 atoms): 1,033 to 1,793 s each on 16 vCPUs (AMD EPYC, Intel Xeon).", "HSE06 levels in VASP, 4 runs (98 to 101 atoms): 238 to 367 s each on 16 vCPUs (AMD EPYC, Intel Xeon).", "r²SCAN optical spectrum in VASP, 4 runs (98 to 101 atoms): 762 to 871 s each on 16 vCPUs (AMD EPYC)."]}